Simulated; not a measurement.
{"formula": "In3SnBi2", "space_group": "C2/c", "property": "electric field gradients and quadrupole couplings", "method": {"name": "r²SCAN+rVV10", "program": "dft", "known_error": "In our tests on 74 crystals, 83 quadrupole couplings of various elements lay typically 10% from the measured ones, and within 25% four times in five, though small ones can be far off."}, "notes": ["The gradients are for atoms at rest. Vzz is the tensor's principal value of largest size. A coupling is the size of eQVzz/h, for the isotope's tabulated quadrupole moment Q (Stone, IAEA, INDC(NDS)-0833, 2021, and for Bi arXiv:2503.19488). A site's number counts its element's sites in the structure's order. The gradients are calculated with harder PAW data than usual, which can change the gradients at elements other than Bi by about a tenth.", "Spin–orbit coupling is left out, which can move the gradients at and beside In, Sn and Bi. In our tests it moved some heavy elements' by next to nothing, and Bi's in Bi₂Se₃ by over half."], "caution": "Some of these results are doubtful; see the notes after them.", "structure": {"cell": {"a": 7.052, "b": 9.931, "c": 9.964, "beta": 93.53}, "sites": [["In", "4e", 0, 0.1361, 0.25], ["In", "8f", 0.2274, 0.3984, 0.032], ["Sn", "4e", 0, 0.532, 0.25], ["Bi", "8f", 0.1655, 0.1704, 0.6205]], "relaxed_in": "r²SCAN+rVV10", "starting_structure": "a calculated one from the Alexandria database"}, "values": {"sites": {"In1": {"Vzz_1e21_V_per_m2": 3.63, "asymmetry": 0.26, "isotope": "115In", "quadrupole_coupling_size_MHz": 67.8, "highest_NQR_line_MHz": 11.2}, "In2": {"Vzz_1e21_V_per_m2": -7.34, "asymmetry": 0.58, "isotope": "115In", "quadrupole_coupling_size_MHz": 137, "highest_NQR_line_MHz": 22.2}, "Sn": {"Vzz_1e21_V_per_m2": -10.1, "asymmetry": 0.05}, "Bi": {"Vzz_1e21_V_per_m2": -21.9, "asymmetry": 0.8, "Vzz_axis": "at 84° to its shortest bond (to Bi)", "isotope": "209Bi", "quadrupole_coupling_size_MHz": 223, "highest_NQR_line_MHz": 35.2}}}, "ground_state": {"method": "r²SCAN+rVV10", "program": "dft", "energy_above_hull_meV_per_atom": 109, "magnetic_order": "none"}, "notes_on_the_results": {"notes": ["By Löwdin's projections, Bi's p orbital along the axis of Vzz holds 1.07 electrons, and the two across it 0.98 each on average. These counts move charge from anions to cations, so they compare only between sites with like neighbours, and to about 0.03 electron. In our tests an imbalance of under 0.2 electron followed the gradient poorly.", "At In1, In2 and Sn, a coarser mesh of k-points may change the gradient by up to a quarter, or by 0.04 × 10²¹ V/m² where it is small.", "Where the asymmetry is near 1, Vzz's sign and axis say little.", "The remaining notes are on the crystal's structure and ground state.", "The crystal's relaxation moved far from the starting structure."]}, "run_times": {"this_property": ["r²SCAN+rVV10 single point with electric field gradients, 2 runs (12 atoms, 800 eV cutoff): 55 s (252 k-points) and 2.1 min (540 k-points) on 16 vCPUs (Intel Xeon).", "r²SCAN+rVV10 single point (12 atoms, 252 k-points): 41 s on 16 vCPUs (Intel Xeon).", "Together these used 59 vCPU-minutes."]}}